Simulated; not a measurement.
{"formula": "Sr3Ni3Ga4", "space_group": "R3m", "property": "optical response and colour of a metal", "method": {"name": "r²SCAN", "program": "dft", "known_error": "In our tests on 21 metals, its reflectance near 633 nm missed the measured one by 4 percentage points in the median, but by 19 to 28 in copper, TiN and AuAl₂, and in an earlier test by 38 in VN."}, "notes": ["The spectrum is that of independent particles, without local fields or spin–orbit coupling. The free electrons' damping isn't calculated, but taken as 0.1 eV. The transitions between bands are smeared by 0.1 eV, and their lifetimes, which would smooth peaks and dips, are left out.", "A reflectance is a flat surface's at normal incidence, and the colour is that of its mirror reflection in daylight. They and ε are means over polarisations. The film is free-standing and has that mean ε, and the sunlight is AM1.5G. The sphere is far smaller than the wavelength, and a value for a range is a mean over photon energy."], "caution": "Some of these results are doubtful; see the notes after them.", "structure": {"cell": {"a": 10.31, "c": 6.942}, "sites": [["Sr", "9b", 0.1321, 0.8679, 0], ["Ni", "9b", 0.2494, 0.7506, 0.3217], ["Ga", "3a", 0, 0, 0.349], ["Ga", "9b", 0.1371, 0.8629, 0.4979]], "relaxed_in": "r²SCAN", "starting_structure": "a calculated one from the Open Quantum Materials Database"}, "values": {"unscreened_plasma_energy_of_free_electrons_eV": null, "polarisation_of_plasmon_and_onset": "none, as they are those of the mean ε", "lowest_plasmon_eV": null, "interband_onset_eV": null, "reflectance_percent": {"450 nm": 47, "550 nm": 50, "633 nm": 55, "650 nm": 56}, "permittivity_at_633_nm": {"ε1": -3.7, "ε2": 15}, "interband_ε2": {"0.5 eV": 68, "0.75 eV": 53, "1 eV": 35, "1.25 eV": 31, "1.5 eV": 25, "2 eV": 14, "3 eV": 8.8, "5 eV": 4.8}, "plasmonic_quality_−ε1/ε2_at_633_nm": 0.25, "colour_CIELAB": {"L*": 76, "a*": 2, "b*": 4, "C*": 5}, "sunlight_absorbed_by_an_opaque_piece_percent": 44, "daylight_through_a_10_nm_film_percent": 33, "width_of_hyperbolic_range_eV": 0.0, "absorption_of_a_small_sphere_in_water_um2_per_um3": {"400 to 700 nm": 23, "700 to 1350 nm": 5.4}, "mean_interband_ε2_from_800_to_2500_nm": 41}, "ground_state": {"method": "r²SCAN", "program": "dft", "energy_above_hull_meV_per_atom": 0, "magnetic_order": "none"}, "notes_on_the_results": {"notes": ["In this method it is a semimetal, whose few free carriers depend on how the Fermi level is smeared. Their plasma energy comes out about 1.3 eV (1.3 across c and 1.2 along c), which is too rough to count as a value, and the plasmon gets none either.", "Up to 8 eV, the mean ε₂ of the transitions between bands has a local peak of 68 at 0.5 eV. It is already over 1 at 0.3 eV, the lowest energy that is looked at, so no onset is given.", "At 633 nm, depending on the polarisation, it reflects 56% across c and 52% along c, a contrast of 4 points.", "The absorption of a small sphere of it in water has no strong, clear peak between 0.5 and 5 eV, but rises to 94 μm² per μm³ by 5 eV. The sphere's plasmon needs ε₁ near −3.5 and a small ε₂.", "From 3.30 eV to 4.07 eV, ε₁ is negative for one polarisation and positive for another, and that is the widest of several such stretches. But to count as hyperbolic it has to be larger in size than ε₂ in both, and no such range is 0.05 eV wide. Within that stretch it comes nearest at 3.60 eV, where ε is −1.5 + 8.5i across c and 1.3 + 7.2i along c."]}, "run_times": {"this_property": ["r²SCAN single point with independent-particle optics (10 atoms, 7×7×7 k-mesh, 160 bands, k·p interpolation between the k-points): 2.8 min on 4 vCPUs (AMD EPYC)."]}}